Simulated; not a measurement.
{"subject": "A step of wet etching: the Si–Si bond of SiF₃–Si(SiH₃)(GeH₃)₂, attacked in water by HF, with 3 further water molecules", "context": "The cluster is a free molecule that stands for one site of SiGe, with no lattice to hold it. The etchant is met in dilute HF. Clusters and etchants are crossed systematically, so this needn't be a workable etch, and one step's rate isn't a film's etch rate.", "cluster_smiles": "F[Si:1](F)(F)[Si:2]([SiH3])([GeH3])[GeH3]", "etchant_smiles": "[FH:3]", "numbered_atoms": "1 is the centre, 2 leaves it, and 3 or an atom like it attacks. Protons on N, O, S and halogens are free to move, so the names are of the starting forms.", "total_charge": 0, "method": {"search": "A learned potential (OrbMol-v2), with a correction for the solvent that we fitted to DFT, searched at random for the complexes, intermediates and saddles, with protons passing directly or by way of the other molecules. It kept only paths on which the named etchant breaks the named bond, though a water may bind the centre too, and which leave the cluster's other bonds whole. So an attack by another of the molecules, on another bond or on a capping group may be faster. Most of that search ran on a quicker network that we taught to copy the potential, which then refined the lowest. All structures are closed shells, so no path by way of radicals, or of the solid's own electrons and holes, was searched.", "structures_and_vibrations": "B3LYP-D4 in PySCF, in a C-PCM continuum of water with SMD's radii (but at least 2 Å for metals), then converged the lowest candidates, followed each saddle downhill to both its ends by relaxations in short steps, and gave the vibrations, by differences of its forces. Its basis is def2-SVP on H to F, and def2-TZVP on heavier atoms without the main groups' f functions, with diffuse functions on N, chalcogens and halogens. Every structure, vibration and energy here is from DFT or beyond. ", "energies": "Final energies are single points by PySCF, in the def2-TZVPD basis with density fitting, in SMD's continuum of water at 25 °C, with SMD18's radii for Br and I and at least 2 Å for each metal. Elements past Kr have def2's scalar-relativistic core potentials, and there is no other relativity, no spin–orbit coupling and no counterpoise correction. The second continuum is C-PCM, with 1.2 times the van der Waals radii (1.32 Å for H, and at least 2.4 Å for metals) and no surface tensions. The values in a vacuum are on the same structures. There most ions with two or more negative charges don't bind their last electrons, which only the basis holds in. CCSD(T) is a composite estimate of its basis limit in a vacuum, with ωB97M-V's solvation energy added: Hartree–Fock in quadruple zeta, MP2's correlation extrapolated from triple and quadruple zeta (both by PySCF), and Psi4's DLPNO-CCSD(T) less its local MP2 in triple zeta, with its normal cut-offs, but for a tight one on pairs and looser ones on triples. The bases are jun-cc-pV(n+d)Z for H, B to F and Al to Cl, cc-pwCVnZ for the d block, and aug-cc-pwCVnZ less its highest diffuse shell for the heavier p block, with core potentials from Cu on. The d block's outer cores and the heavier p block's d shells are correlated, and other cores are frozen. On 14 small reactions of ours, the local approximation was 0.014 eV (0.6% of their mean size) from canonical CCSD(T) on average, and at most 0.04 eV (3%), and bound every complex a little too weakly.", "charges_and_bond_orders": "Charges, Wiberg's bond orders (both in intrinsic atomic orbitals) and frontier levels are ωB97M-V's in SMD. Atoms are numbered by their lines in that point's own structure, and angles are in degrees.", "free_energies": "A free energy adds to each method's energy the zero-point and thermal terms of a rigid rotor and harmonic oscillator, with Grimme's free-rotor entropy for soft modes, at 1 mol/L. Each state is the lowest arrangement that was found for it, with no symmetry number or entropy of conformers, so values are for one bond. Changes of conformer and of hydrogen bonds, the moves of protons away from an intermediate's centre or within the reactants' and products' complexes, and a metal's uptake of water are all taken to be fast.", "barriers_and_rates": "The barrier is the largest rise in free energy along the path, from the separate reactants, their complex, or any intermediate that is reached before that rise's top. B3LYP-D4, with estimated thermal terms, judges which minima off the path are so reached. But where such a minimum seemed deep enough to raise the barrier, and its way in lay within about 30 kJ/mol of that top, ωB97M-V at 25 °C settles it for all methods. Every method's barrier is along the path that is lowest by ωB97M-V, which needn't be its own lowest. Rates are Eyring's, with no tunnelling or recrossing. The continuum is that of pure water at 25 °C at every temperature, which is a rough stand-in for a hot or concentrated bath, and its own entropy is counted in the energy. Bringing molecules together costs a gas's entropy here, so a barrier from the separate reactants probably grows too fast with temperature, by roughly 15 kJ/mol in 100 K, and these rates give no reliable activation energy."}, "known_errors": "These calculations missed their check against measurements, in every method. On 31 measured rates of molecules in water, ωB97M-V's barriers are 13 kJ/mol (17%) off on average, which is over a hundredfold in rate. It orders 49 of 53 clearly different pairs of molecules' rates rightly, but its differences are about as far off as the measured ones are large. Against 19 etch rates of Si, Ge and their compounds, each taken as one site's barrier, it's 27 kJ/mol (30%) off, and orders only 16 of 21 clear pairs rightly, so it doesn't predict selectivities. Its 22 activation energies are 30 kJ/mol (51%) too low on average. No molecule tested an oxidation, fluoride's attack on Si, or any bond of Si or Ge but Si–O, and nothing tested HfO₂, ZrO₂, a low-k film or any III–V compound but AlN. For Si–Si and Si–H bonds, ωB97M-V's barriers are 4 kJ/mol (5%) off on average against five etch rates of silicon, in baths with no oxidant. In our own tests, three new searches in place of the one, with an earlier and less thorough way of following them up, moved 102 barriers by 4 kJ/mol (6%) on average, 13 of them by over 10, and by at most 26. Converging and vibrating the structures again in a triple-zeta basis on every atom moved 21 smaller cases' barriers by 1.2 kJ/mol (1.4%) on average, and by at most 4. The forces leave out the grid's response. Adding it, on a finer grid, moved 34 structures' free energies by 0.3 kJ/mol on average (0.4% of a typical barrier), and by at most 3.", "separate_reactants": {"about": "The zero of every level is the cluster alone at 1 mol/L, and the etchant together with its waters at 1 mol/L, each in the continuum.", "cluster": {"centre": "Si2", "centre's_charge": 1.71, "centre's_neighbours": [{"atoms": "Si2–Si5", "group": "Si(Ge)(Ge)(Si), which leaves", "length_ang": 2.312, "bond_order": 0.93, "charge": -0.2}, {"atoms": "Si2–F1", "group": "F", "length_ang": 1.607, "bond_order": 0.65, "charge": -0.57, "hydrogen_bonds_accepted": 0, "angle_from_the_leaving_atom": 114}, {"atoms": "Si2–F3", "group": "F", "length_ang": 1.607, "bond_order": 0.65, "charge": -0.58, "hydrogen_bonds_accepted": 0, "angle_from_the_leaving_atom": 114}, {"atoms": "Si2–F4", "group": "F", "length_ang": 1.607, "bond_order": 0.65, "charge": -0.58, "hydrogen_bonds_accepted": 0, "angle_from_the_leaving_atom": 114}], "highest_filled_eV": -9.778, "lowest_empty_eV": 0.845, "imaginary_modes_counted_as_real_per_cm": ["30i"]}, "etchant_with_its_waters": {"molecules": "HF + 3 H₂O", "highest_filled_eV": -11.694}}, "mechanism": "associative: the centre takes a new group, and the bond breaks afterwards", "lowest_path_found": [{"point": "the reactants' complex", "molecules": "Ge₂Si₃H₉F₃ + HF + 3 H₂O", "free_energy_at_25_C_kJ_per_mol": {"ωB97M-V": 27.4, "PBE0-D3(BJ)": 31.7, "r²SCAN-D4": 26.2, "LC-ωPBE-D3(BJ)": 29.8, "ωB97M-V in C-PCM": 39.9}, "energy_without_thermal_terms_by_ωB97M-V_kJ_per_mol": -29.8, "centre": "Si2", "centre's_charge": 1.7, "centre's_neighbours": [{"atoms": "Si2–Si5", "group": "Si(Ge)(Ge)(Si), which leaves", "length_ang": 2.319, "bond_order": 0.93, "charge": -0.19}, {"atoms": "Si2–F1", "group": "F", "length_ang": 1.618, "bond_order": 0.62, "charge": -0.58, "hydrogen_bonds_accepted": 0, "angle_from_the_leaving_atom": 110}, {"atoms": "Si2–F3", "group": "F", "length_ang": 1.606, "bond_order": 0.65, "charge": -0.57, "hydrogen_bonds_accepted": 0, "angle_from_the_leaving_atom": 118}, {"atoms": "Si2–F4", "group": "F", "length_ang": 1.606, "bond_order": 0.65, "charge": -0.57, "hydrogen_bonds_accepted": 0, "angle_from_the_leaving_atom": 117}], "imaginary_modes_counted_as_real_per_cm": ["23i"]}, {"point": "saddle 1", "what": "Between the two ends of its descents, Si2–F9 forms and H26 moves from F9 to O11.", "unstable_mode_per_cm": "125i", "that_mode_mostly_changes": ["Si2–F9", "F9–H26", "O11–H26"], "free_energy_at_25_C_kJ_per_mol": {"ωB97M-V": 27.4, "PBE0-D3(BJ)": 31.5, "r²SCAN-D4": 25.9, "LC-ωPBE-D3(BJ)": 29.4, "ωB97M-V in C-PCM": 39.7}, "energy_without_thermal_terms_by_ωB97M-V_kJ_per_mol": -25.7, "note": "By ωB97M-V, with the thermal terms, it lies under a neighbouring minimum, and so is no barrier from that side.", "centre": "Si2", "centre's_charge": 1.69, "centre's_neighbours": [{"atoms": "Si2–Si5", "group": "Si(Ge)(Ge)(Si), which leaves", "length_ang": 2.321, "bond_order": 0.92, "charge": -0.17}, {"atoms": "Si2–F1", "group": "F", "length_ang": 1.617, "bond_order": 0.62, "charge": -0.57, "hydrogen_bonds_accepted": 1, "angle_from_the_leaving_atom": 121}, {"atoms": "Si2–F3", "group": "F", "length_ang": 1.609, "bond_order": 0.64, "charge": -0.57, "hydrogen_bonds_accepted": 0, "angle_from_the_leaving_atom": 120}, {"atoms": "Si2–F4", "group": "F", "length_ang": 1.632, "bond_order": 0.6, "charge": -0.6, "hydrogen_bonds_accepted": 0, "angle_from_the_leaving_atom": 105}, {"atoms": "Si2–F9", "group": "F", "length_ang": 2.429, "bond_order": 0.14, "charge": -0.61, "hydrogen_bonds_accepted": 1, "angle_from_the_leaving_atom": 79}], "other_changing_bonds": [{"atoms": "F9–H26", "length_ang": 1.165, "bond_order": 0.38}, {"atoms": "O11–H26", "length_ang": 1.181, "bond_order": 0.45}]}, {"point": "intermediate 1", "what": "an adduct", "molecules": "Ge₂Si₃H₉F₄⁻ + H₃O⁺ + 2 H₂O", "free_energy_at_25_C_kJ_per_mol": {"ωB97M-V": 6.8, "PBE0-D3(BJ)": 10.0, "r²SCAN-D4": 4.9, "LC-ωPBE-D3(BJ)": 7.7, "ωB97M-V in C-PCM": 26.3}, "energy_without_thermal_terms_by_ωB97M-V_kJ_per_mol": -59.7, "centre": "Si2", "centre's_charge": 1.72, "centre's_neighbours": [{"atoms": "Si2–Si5", "group": "Si(Ge)(Ge)(Si), which leaves", "length_ang": 2.342, "bond_order": 0.87, "charge": -0.19}, {"atoms": "Si2–F1", "group": "F", "length_ang": 1.654, "bond_order": 0.58, "charge": -0.58, "hydrogen_bonds_accepted": 1, "angle_from_the_leaving_atom": 123}, {"atoms": "Si2–F3", "group": "F", "length_ang": 1.638, "bond_order": 0.61, "charge": -0.6, "hydrogen_bonds_accepted": 0, "angle_from_the_leaving_atom": 124}, {"atoms": "Si2–F4", "group": "F", "length_ang": 1.698, "bond_order": 0.52, "charge": -0.64, "hydrogen_bonds_accepted": 0, "angle_from_the_leaving_atom": 93}, {"atoms": "Si2–F9", "group": "F", "length_ang": 1.768, "bond_order": 0.44, "charge": -0.61, "hydrogen_bonds_accepted": 1, "angle_from_the_leaving_atom": 90}]}, {"point": "saddle 2", "what": "Between the two ends of its descents, Si2–Si5 breaks.", "unstable_mode_per_cm": "68i", "that_mode_mostly_changes": ["Si2–Si5"], "free_energy_at_25_C_kJ_per_mol": {"ωB97M-V": 83.3, "PBE0-D3(BJ)": 86.3, "r²SCAN-D4": 77.1, "LC-ωPBE-D3(BJ)": 104.8, "ωB97M-V in C-PCM": 94.2}, "energy_without_thermal_terms_by_ωB97M-V_kJ_per_mol": 30.3, "centre": "Si2", "centre's_charge": 2.13, "centre's_neighbours": [{"atoms": "Si2–Si5", "group": "Si(Ge)(Ge)(Si), which leaves", "length_ang": 3.289, "bond_order": 0.15, "charge": -0.43}, {"atoms": "Si2–F1", "group": "F", "length_ang": 1.58, "bond_order": 0.67, "charge": -0.56, "hydrogen_bonds_accepted": 0, "angle_from_the_leaving_atom": 81}, {"atoms": "Si2–F3", "group": "F", "length_ang": 1.579, "bond_order": 0.67, "charge": -0.55, "hydrogen_bonds_accepted": 0, "angle_from_the_leaving_atom": 71}, {"atoms": "Si2–F4", "group": "F", "length_ang": 1.58, "bond_order": 0.67, "charge": -0.56, "hydrogen_bonds_accepted": 0, "angle_from_the_leaving_atom": 79}, {"atoms": "Si2–F9", "group": "F", "length_ang": 1.594, "bond_order": 0.65, "charge": -0.57, "hydrogen_bonds_accepted": 0, "angle_from_the_leaving_atom": 174}], "other_imaginary_modes_counted_as_real_per_cm": ["40i"]}, {"point": "intermediate 2", "what": "an intermediate with the bond broken and a new group on the centre", "molecules": "SiF₄ + Ge₂Si₂H₉⁻ + H₃O⁺ + 2 H₂O", "free_energy_at_25_C_kJ_per_mol": {"ωB97M-V": 71.2, "PBE0-D3(BJ)": 79.3, "r²SCAN-D4": 64.0, "LC-ωPBE-D3(BJ)": 97.1, "ωB97M-V in C-PCM": 77.3}, "energy_without_thermal_terms_by_ωB97M-V_kJ_per_mol": 17.8, "centre": "Si2", "centre's_charge": 2.17, "centre's_neighbours": [{"atoms": "Si2–Si5", "group": "Si(Ge)(Ge)(Si), which leaves", "length_ang": 4.198, "bond_order": 0, "charge": -0.39}, {"atoms": "Si2–F1", "group": "F", "length_ang": 1.576, "bond_order": 0.68, "charge": -0.56, "hydrogen_bonds_accepted": 0, "angle_from_the_leaving_atom": 162}, {"atoms": "Si2–F3", "group": "F", "length_ang": 1.585, "bond_order": 0.66, "charge": -0.57, "hydrogen_bonds_accepted": 0, "angle_from_the_leaving_atom": 93}, {"atoms": "Si2–F4", "group": "F", "length_ang": 1.573, "bond_order": 0.68, "charge": -0.55, "hydrogen_bonds_accepted": 0, "angle_from_the_leaving_atom": 60}, {"atoms": "Si2–F9", "group": "F", "length_ang": 1.573, "bond_order": 0.67, "charge": -0.55, "hydrogen_bonds_accepted": 0, "angle_from_the_leaving_atom": 63}]}, {"point": "saddle 3", "what": "Between the two ends of its descents, Si2–O11 forms and H22 moves from O12 to Si5.", "unstable_mode_per_cm": "262i", "that_mode_mostly_changes": ["Si5–H22", "O12–H22"], "free_energy_at_25_C_kJ_per_mol": {"ωB97M-V": 71.7, "PBE0-D3(BJ)": 78.5, "r²SCAN-D4": 61.5, "LC-ωPBE-D3(BJ)": 95.2, "ωB97M-V in C-PCM": 75.8}, "energy_without_thermal_terms_by_ωB97M-V_kJ_per_mol": 21.6, "centre": "Si2", "centre's_charge": 2.17, "centre's_neighbours": [{"atoms": "Si2–Si5", "group": "Si(Ge)(Ge)(Si), which leaves", "length_ang": 4.201, "bond_order": 0, "charge": -0.35}, {"atoms": "Si2–F1", "group": "F", "length_ang": 1.574, "bond_order": 0.67, "charge": -0.56, "hydrogen_bonds_accepted": 0, "angle_from_the_leaving_atom": 66}, {"atoms": "Si2–F3", "group": "F", "length_ang": 1.577, "bond_order": 0.68, "charge": -0.56, "hydrogen_bonds_accepted": 0, "angle_from_the_leaving_atom": 162}, {"atoms": "Si2–F4", "group": "F", "length_ang": 1.588, "bond_order": 0.66, "charge": -0.57, "hydrogen_bonds_accepted": 0, "angle_from_the_leaving_atom": 93}, {"atoms": "Si2–F9", "group": "F", "length_ang": 1.573, "bond_order": 0.67, "charge": -0.55, "hydrogen_bonds_accepted": 0, "angle_from_the_leaving_atom": 57}, {"atoms": "Si2–O11", "group": "OH₂", "length_ang": 2.611, "bond_order": 0.11, "charge": -0.7, "hydrogen_bonds_accepted": 1, "angle_from_the_leaving_atom": 84}], "other_changing_bonds": [{"atoms": "Si5–H22", "length_ang": 1.976, "bond_order": 0.37}, {"atoms": "O12–H22", "length_ang": 1.129, "bond_order": 0.52}]}, {"point": "the products' complex", "molecules": "SiHOF₄⁻ + Ge₂Si₂H₁₀ + H₃O⁺ + H₂O", "free_energy_at_25_C_kJ_per_mol": {"ωB97M-V": -83.6, "PBE0-D3(BJ)": -63.5, "r²SCAN-D4": -82.7, "LC-ωPBE-D3(BJ)": -73.3, "ωB97M-V in C-PCM": -63.0}, "energy_without_thermal_terms_by_ωB97M-V_kJ_per_mol": -147.4, "centre": "Si2", "centre's_charge": 2.06, "centre's_neighbours": [{"atoms": "Si2–Si5", "group": "SiH(Ge)(Ge)(Si), which leaves", "length_ang": 4.285, "bond_order": 0, "charge": 0.09}, {"atoms": "Si2–F1", "group": "F", "length_ang": 1.63, "bond_order": 0.6, "charge": -0.6, "hydrogen_bonds_accepted": 0}, {"atoms": "Si2–F3", "group": "F", "length_ang": 1.63, "bond_order": 0.6, "charge": -0.59, "hydrogen_bonds_accepted": 0}, {"atoms": "Si2–F4", "group": "F", "length_ang": 1.683, "bond_order": 0.53, "charge": -0.64, "hydrogen_bonds_accepted": 0}, {"atoms": "Si2–F9", "group": "F", "length_ang": 1.698, "bond_order": 0.5, "charge": -0.62, "hydrogen_bonds_accepted": 1}, {"atoms": "Si2–O12", "group": "OH", "length_ang": 1.677, "bond_order": 0.66, "charge": -0.84, "hydrogen_bonds_accepted": 1}]}], "barrier": {"at_25_C_kJ_per_mol": {"ωB97M-V": 83.3, "PBE0-D3(BJ)": 86.3, "r²SCAN-D4": 77.1, "LC-ωPBE-D3(BJ)": 104.8, "ωB97M-V in C-PCM": 94.2}, "range_over_the_methods_kJ_per_mol": 27.7, "that_range_as_percent_of_ωB97M-V's_barrier": 33, "by_ωB97M-V_it_runs": "from the separate reactants to saddle 2", "its_parts_by_ωB97M-V_kJ_per_mol": {"energy_in_a_vacuum": 74.9, "the_continuum": -44.6, "zero_point_energy": 4.0, "thermal_enthalpy": 1.8, "minus_T_times_entropy": 47.3}, "the_same_rise_by_the_structures'_B3LYP-D4_kJ_per_mol": 119.5}, "rates": [{"celsius": 25, "barrier_by_ωB97M-V_kJ_per_mol": 83.3, "log10_of_the_rate_per_second_with_1_mol_per_L_of_etchant": {"ωB97M-V": -1.8, "PBE0-D3(BJ)": -2.3, "r²SCAN-D4": -0.7, "LC-ωPBE-D3(BJ)": -5.6, "ωB97M-V in C-PCM": -3.7}, "log10_of_the_dilute_rate_constant_from_the_separate_reactants_by_ωB97M-V_L_per_mol_s": -1.8}, {"celsius": 80, "barrier_by_ωB97M-V_kJ_per_mol": 92.8, "log10_of_the_rate_per_second_with_1_mol_per_L_of_etchant": {"ωB97M-V": -0.9, "PBE0-D3(BJ)": -1.3, "r²SCAN-D4": 0.1, "LC-ωPBE-D3(BJ)": -4.0, "ωB97M-V in C-PCM": -2.5}}], "net_reaction": {"about": "That bond's reaction with the neutral reagent, between separate molecules in the continuum with no explicit water, each at 1 mol/L but for water, which is pure. Against eight measured equilibria, ωB97M-V's net reactions are 28 kJ/mol (109%) too favourable for the four in which HF replaces a borate's OH, and 6 (47%) off on average for the rest. Against the NBS tables (Wagman et al., J. Phys. Chem. Ref. Data 11, Suppl. 2, 1982), ωB97M-V in SMD hydrates a lone HF 14 kJ/mol (43%) too weakly, and a water 4 kJ/mol (16%) too strongly, which by itself makes the side with HF too high.", "smiles": "F + F[Si](F)(F)[Si]([SiH3])([GeH3])[GeH3] >> F[Si](F)(F)F + [SiH3][SiH]([GeH3])[GeH3]", "free_energy_at_25_C_kJ_per_mol": {"ωB97M-V": -115.7, "PBE0-D3(BJ)": -97.6, "r²SCAN-D4": -117.4, "LC-ωPBE-D3(BJ)": -99.4, "CCSD(T)": -119.9, "ωB97M-V in C-PCM": -121.8}, "energy_without_thermal_terms_by_ωB97M-V_kJ_per_mol": -102.6}, "other_saddles_or_held_points": {"about": "These are the structures' own B3LYP-D4 energies, with no thermal terms, above the reactants' complex. None is on the paths above.", "list": [{"between": ["intermediate 1", "an adduct"], "is_a_saddle": true, "energy_kJ_per_mol": 8.9, "changing_bonds_ang": ["Si–O 2.60"]}, {"between": ["the products' complex", "an adduct"], "is_a_saddle": true, "energy_kJ_per_mol": 76.9, "changing_bonds_ang": ["Si–Si 3.09", "Si–H 2.32"]}, {"between": ["the products' complex", "intermediate 1"], "is_a_saddle": true, "energy_kJ_per_mol": 91.8, "changing_bonds_ang": ["Si–Si 3.33", "Si–O 1.85", "Si–H 2.16", "O–H 1.05"]}]}, "starts_in_the_search": 8614, "doubts": ["Some of these results are doubtful; see the notes after them."], "series": ["SiF₃ bound to a larger piece of Si or SiGe, in which what changes is the group that leaves", "SiF₃–Si(SiH₃)(GeH₃)₂ with each etchant"], "structures_ang": {"the separate cluster": ["F -1.769 -1.882 -1.899", "Si -1.074 -0.434 -1.874", "F -0.157 -0.409 -3.194", "F -2.270 0.589 -2.202", "Si 0.058 0.033 0.086", "Si 0.587 2.317 -0.001", "Ge 2.007 -1.364 0.106", "Ge -1.454 -0.488 1.874", "H 1.434 2.602 -1.187", "H 1.330 2.685 1.231", "H -0.657 3.124 -0.083", "H 2.781 -1.103 1.412", "H 2.906 -1.032 -1.099", "H 1.586 -2.843 0.046", "H -1.766 -1.995 1.861", "H -0.783 -0.113 3.208", "H -2.760 0.312 1.714"], "the reactants' complex": ["F -1.344 -2.079 -3.256", "Si -0.310 -1.554 -2.127", "F 0.679 -0.622 -2.982", "F 0.514 -2.887 -1.777", "Si -1.492 -0.558 -0.397", "Si -3.740 -0.672 -1.059", "Ge -1.161 -1.840 1.604", "Ge -0.825 1.732 -0.167", "F 1.684 -0.733 -0.344", "O 3.273 2.174 1.436", "O 2.096 -0.140 2.344", "O 2.770 1.280 -1.018", "H -4.153 -2.084 -1.272", "H -4.593 -0.082 0.007", "H -3.959 0.087 -2.318", "H 0.079 -2.743 1.487", "H -2.401 -2.719 1.864", "H -0.973 -0.877 2.792", "H -2.081 2.577 0.127", "H 0.167 1.890 0.996", "H -0.176 2.247 -1.467", "H 2.135 1.863 -1.466", "H 2.827 1.411 1.883", "H 2.750 2.953 1.681", "H 1.246 -0.033 2.799", "H 1.857 -0.466 1.452", "H 2.982 1.725 -0.143", "H 2.148 0.151 -0.678"], "saddle 1": ["F 2.470 -0.661 -1.240", "Si 2.313 -0.449 0.355", "F 2.932 -1.738 1.092", "F 3.538 0.607 0.582", "Si 0.445 0.615 1.230", "Si -1.032 -0.919 2.202", "Ge 1.266 2.159 2.871", "Ge -0.546 1.905 -0.530", "F 0.604 -2.122 -0.070", "O -3.154 -1.214 -1.483", "O -0.670 -2.024 -2.038", "O 0.657 -0.219 -3.486", "H -1.966 -1.508 1.214", "H -0.285 -1.999 2.892", "H -1.842 -0.198 3.223", "H 0.075 2.856 3.561", "H 2.098 1.434 3.949", "H 2.150 3.236 2.211", "H -1.537 2.908 0.094", "H 0.550 2.691 -1.277", "H -1.301 1.025 -1.540", "H 1.422 -0.119 -2.894", "H -3.121 -0.250 -1.372", "H -3.393 -1.550 -0.604", "H -1.597 -1.707 -1.832", "H -0.038 -2.066 -1.040", "H 0.206 0.640 -3.446", "H -0.242 -1.334 -2.625"], "intermediate 1": ["F 2.495 -0.641 -1.373", "Si 2.158 -0.663 0.246", "F 3.087 -1.732 1.068", "F 3.297 0.571 0.498", "Si 0.430 0.586 1.216", "Si -1.173 -0.801 2.208", "Ge 1.317 2.078 2.863", "Ge -0.584 1.955 -0.468", "F 1.030 -1.985 -0.079", "O -2.990 -1.230 -1.447", "O -0.639 -2.034 -2.060", "O 0.589 -0.269 -3.428", "H -1.868 -1.654 1.211", "H -0.529 -1.696 3.209", "H -2.200 0.008 2.918", "H 0.185 2.754 3.669", "H 2.224 1.328 3.863", "H 2.157 3.192 2.203", "H -1.611 2.916 0.170", "H 0.492 2.807 -1.177", "H -1.313 1.129 -1.547", "H 1.376 -0.190 -2.856", "H -2.930 -0.281 -1.244", "H -3.287 -1.642 -0.619", "H -1.577 -1.710 -1.787", "H -0.061 -2.065 -1.245", "H 0.134 0.585 -3.345", "H -0.207 -1.315 -2.666"], "saddle 2": ["F 2.988 -0.503 1.095", "Si 2.955 -1.436 -0.179", "F 2.262 -2.838 0.044", "F 2.592 -0.723 -1.541", "Si -0.277 -0.967 0.200", "Si -0.821 -2.405 1.973", "Ge -1.057 -2.275 -1.661", "Ge -2.173 0.515 0.387", "F 4.490 -1.820 -0.378", "O 0.027 2.593 -2.282", "O 1.323 1.850 -0.210", "O 0.413 3.094 1.828", "H -2.236 -2.888 1.996", "H -0.600 -1.753 3.300", "H 0.024 -3.637 1.984", "H -1.099 -1.441 -2.972", "H -2.481 -2.888 -1.526", "H -0.125 -3.478 -1.976", "H -3.566 -0.164 0.523", "H -2.074 1.463 1.619", "H -2.316 1.471 -0.833", "H -0.896 2.338 -2.107", "H 0.002 3.555 -2.415", "H 0.826 2.192 -1.048", "H 0.978 2.390 0.599", "H 0.990 0.901 -0.067", "H 0.358 4.058 1.719", "H -0.508 2.797 1.928"], "intermediate 2": ["F 1.235 4.275 -0.272", "Si 1.223 2.703 -0.385", "F 2.299 2.361 -1.498", "F 1.749 2.002 0.922", "Si 0.344 -1.344 0.301", "Si -0.097 -3.629 0.614", "Ge 2.750 -1.438 0.286", "Ge -0.022 -1.266 -2.082", "F -0.137 2.153 -0.951", "O -0.600 3.150 1.504", "O -3.231 0.713 -0.516", "O -1.662 0.741 1.534", "H -1.544 -3.952 0.413", "H 0.217 -4.084 2.004", "H 0.645 -4.569 -0.284", "H 3.374 -2.676 -0.423", "H 3.397 -0.211 -0.412", "H 3.358 -1.454 1.718", "H -1.521 -1.014 -2.431", "H 0.740 -0.106 -2.780", "H 0.354 -2.537 -2.902", "H -2.331 0.747 0.759", "H -1.273 3.813 1.276", "H -1.255 1.665 1.577", "H -4.092 0.291 -0.362", "H -2.792 0.155 -1.182", "H -0.899 0.061 1.217", "H -0.228 3.448 2.352"], "saddle 3": ["F -0.346 1.911 1.476", "Si -0.828 2.842 0.302", "F -0.595 4.373 0.599", "F -2.407 2.672 0.286", "Si -0.161 -1.145 -0.840", "Si -1.740 -0.555 -2.475", "Ge -1.643 -1.506 1.025", "Ge 0.257 -3.430 -1.466", "F -0.373 2.421 -1.144", "O 1.949 -0.498 2.700", "O 1.778 2.994 0.294", "O 2.300 0.375 0.261", "H -2.559 0.625 -2.071", "H -2.723 -1.631 -2.811", "H -1.099 -0.183 -3.773", "H -2.654 -2.682 0.897", "H -0.857 -1.800 2.337", "H -2.510 -0.260 1.354", "H 1.120 -4.184 -0.417", "H -1.009 -4.313 -1.665", "H 1.048 -3.549 -2.799", "H 1.414 -0.115 -0.238", "H 1.887 0.204 3.369", "H 1.069 -0.914 2.697", "H 2.148 3.489 -0.456", "H 2.166 3.406 1.084", "H 2.217 0.085 1.230", "H 2.148 1.367 0.244"], "the products' complex": ["F 0.133 3.428 3.047", "Si 0.105 2.321 1.849", "F -0.929 2.617 0.624", "F 1.328 3.144 1.036", "Si -0.159 -0.428 -1.426", "Si -1.283 -2.005 -2.745", "Ge -0.007 1.649 -2.603", "Ge 2.042 -1.216 -0.922", "F -1.124 1.483 2.669", "O 0.391 -1.433 2.543", "O -2.077 -1.057 2.383", "O 1.050 0.938 1.926", "H -2.653 -1.537 -3.087", "H -0.539 -2.230 -4.013", "H -1.402 -3.309 -2.038", "H 0.443 1.384 -4.056", "H 1.024 2.591 -1.953", "H -1.371 2.369 -2.649", "H 2.899 -0.112 -0.270", "H 2.753 -1.676 -2.212", "H 1.995 -2.420 0.047", "H -0.918 -0.239 -0.164", "H 0.737 -2.053 1.874", "H -0.658 -1.395 2.452", "H -2.420 -1.251 1.495", "H -1.986 -0.080 2.417", "H 1.914 0.998 1.489", "H 0.710 -0.481 2.289"]}, "notes_on_the_results": {"doubts": ["The structures' own method gives a barrier 36 kJ/mol higher, so ωB97M-V's own saddle may lie elsewhere."]}, "run_times": ["search by a learned potential (OrbMol-v2) plus a model of solvation (28 atoms): 702 s on 32 vCPUs (AMD EPYC).", "convergence of saddles, with the descents to their ends, by B3LYP-D4 in C-PCM water, in PySCF, 7 runs (28 atoms): 780 to 4,578 s each on 16 vCPUs (AMD EPYC, Intel Xeon).", "relaxation of the lowest candidates by B3LYP-D4 in C-PCM water, in PySCF, 5 runs (28 atoms): 99 to 889 s each on 16 vCPUs (AMD EPYC, Intel Xeon).", "vibrations by B3LYP-D4 in C-PCM water, in PySCF, 7 runs (28 atoms): 693 to 1,523 s each on 32 vCPUs (AMD EPYC, Intel Xeon).", "def2-TZVPD single points in PySCF, in four functionals in SMD water, and in ωB97M-V also in C-PCM and a vacuum, 11 runs (28 atoms): 593 to 851 s each on 8 vCPUs (AMD EPYC).", "search by a learned potential (OrbMol-v2) plus a model of solvation, 3 runs (11 to 17 atoms): 23 to 238 s each on 16 vCPUs (AMD EPYC).", "relaxation of the lowest candidates by B3LYP-D4 in C-PCM water, in PySCF (17 atoms): 269 s on 8 vCPUs (Intel Xeon).", "vibrations by B3LYP-D4 in C-PCM water, in PySCF, 2 runs (14 to 17 atoms): 206 to 373 s each on 16 vCPUs (AMD EPYC, Intel Xeon).", "relaxation of the lowest candidates by B3LYP-D4 in C-PCM water, in PySCF, 4 runs (2 to 14 atoms): 12 to 117 s each on 4 vCPUs (AMD EPYC, Intel Xeon).", "vibrations by B3LYP-D4 in C-PCM water, in PySCF, 3 runs (2 to 11 atoms): 7 to 113 s each on 4 vCPUs (AMD EPYC).", "search by a learned potential (OrbMol-v2) plus a model of solvation, 2 runs (2 to 5 atoms): 11 to 22 s each on 4 vCPUs (AMD EPYC, Intel Xeon).", "def2-TZVPD single points in PySCF, in four functionals in SMD water, and in ωB97M-V also in C-PCM and a vacuum, 5 runs (2 to 17 atoms): 11 to 375 s each on 4 vCPUs (AMD EPYC, Intel Xeon)."]}